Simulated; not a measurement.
{"formula": "Zr4Sb2AsP", "space_group": "P-3m1", "property": "orbital make-up of the electronic states", "method": {"name": "r²SCAN, with Löwdin's projections of the states", "program": "our DFT code", "known_error": "In our tests on 61 crystals, our DFT code and VASP agreed within 0.05 eV on a centre and 1 point on a share nine times in ten, but another choice of orbitals often changes a share by 10 to 60% of itself, and typically moves a centre by 0.1 eV, or by 0.3 for an early metal's d and 0.7 for a metal's p."}, "notes": ["Our DFT code projects the states on free atoms' orbitals, made orthogonal by Löwdin's method, and our own script averages over energy, so counts and shares are approximate.", "A shell's centre is the mean energy of the middle 80% of its filled states, over all its element's atoms, and its marks are the means around their 10% and 90% points. Its count includes its share of the bonds, so a formally empty shell has one too.", "Energies are from the Fermi level, and states are counted down to −17 eV. A shell may have gaps between its marks, so its centre is a mean and needn't be a level. Weight in a distant band can pull a mark far out, and the centre too.", "Densities of states are of both spins, and are converged to about 5%, except beside narrow peaks and in dips. Those at the Fermi level are averaged over about 0.1 eV, so beside a steep edge they take in its tail.", "The rest of the states lies in shells that aren't named, such as most elements' outer s, or in no orbital, as between the atoms. Most metals' empty p shells aren't projected on, so their neighbours' counts and shares take in part of that weight.", "These states are calculated without spin–orbit coupling, which would split Sb 5p."], "values": {"filled_shells": {"Zr 4d": {"electrons_per_atom": 3.2, "centre_eV": -2.72, "lower_mark_eV": null, "upper_mark_eV": -0.5}, "Sb 5s": {"electrons_per_atom": 1.5, "centre_eV": -9.72, "lower_mark_eV": -10.4, "upper_mark_eV": -8.1}, "Sb 5p": {"electrons_per_atom": 3.7, "centre_eV": -2.94, "lower_mark_eV": -4.8, "upper_mark_eV": -1.3}, "As 4s": {"electrons_per_atom": 1.5, "centre_eV": -11.98, "lower_mark_eV": -12.4, "upper_mark_eV": -10.8}, "As 4p": {"electrons_per_atom": 3.7, "centre_eV": -4.06, "lower_mark_eV": -5.4, "upper_mark_eV": -2.8}, "P 3p": {"electrons_per_atom": 3.7, "centre_eV": -4.07, "lower_mark_eV": -5.3, "upper_mark_eV": -2.8}}, "states_at_the_fermi_level_per_eV_per_atom": 0.27, "mean_states_per_eV_per_atom_in_ranges_from_the_fermi_level": {"−1.5 to 0 eV": 0.44, "−0.3 to 0 eV": 0.25, "0 to 0.3 eV": 0.25, "0 to 1.5 eV": 0.51}, "shares_at_the_fermi_level_percent": {"Zr 4d": 89, "Sb 5p": 4, "As 4p": 1, "P 3p": 1, "Sb 5s": 1, "the rest": 4}, "states_at_the_fermi_level_per_eV_per_atom_of_its_element": {"Zr 4d": 0.47, "Sb 5s": 0.005, "Sb 5p": 0.041, "As 4s": 0.001, "As 4p": 0.025, "P 3p": 0.023}}, "structure": {"cell": {"a": 3.886, "c": 13.368}, "sites": [["Zr", "2d", "1/3", "2/3", 0.1097], ["Zr", "2d", "1/3", "2/3", 0.3992], ["Sb", "2d", "1/3", "2/3", 0.7468], ["As", "1a", 0, 0, 0], ["P", "1b", 0, 0, 0.5]], "relaxed_in": "r²SCAN", "starting_structure": "a calculated one from the Open Quantum Materials Database"}, "ground_state": {"method": "r²SCAN", "program": "our DFT code", "energy_above_hull_meV_per_atom": 2, "magnetic_order": "none"}, "notes_on_the_results": {"notes": ["Part of Zr 4d lies far down, among the s bands, which pull its lower mark down to −7.2 eV, so that isn't given as a value.", "Within 1.5 eV of the Fermi level the density of states, per eV and atom and averaged over about 0.1 eV, is highest (0.98) at the upper end of that range. Within 1.5 eV of the Fermi level it is lowest (0.21) at −0.10 eV."]}, "run_times": {"this_property": ["Our DFT code, r²SCAN single point with density of states (8 atoms, 363 k-points, 2,000-point k-mesh for the density of states): 15 s on 16 vCPUs (AMD EPYC)."]}}